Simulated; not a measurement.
{"material": "amorphous SiO₂/largely crystalline HfO₂ with an oxide layer of Mg, at 3.6×10¹⁴ cations/cm²", "family": "thinner and thicker dipole layers between amorphous silica and largely crystalline hafnia", "design": {"dopant": "Mg", "codopant": null, "share": 50, "cations": 4}, "added_cations_1e14_per_cm2": {"Mg": 3.63}, "method": "Learned potentials made this structure. NEP89 quenched the two films, and PET-MAD relaxed them, and then, with every mass set to 25 u, melted the middle of the stack at 5000 K, held it at 3200 K for 4.5 ps, cooled it to 1400 K in 9 ps and then to 100 K, and relaxed it. r²SCAN at 500 eV (PAW, Γ point, dipole correction) then relaxed it for up to 12 steps, towards 0.12 eV/Å. Atoms tagged 0 stayed where the potentials put them, and those tagged 2 moved as one body. The undoped stacks' and crystalline oxides' values were calculated beforehand in the DFT code, with the same PAW files. A threshold shift is the vacuum step of a blank, which is the same stack with a layer of HfO₂, less this stack's. The blank's layer has as many cations as this one. What HSE06 adds to the blank is taken from a blank with eight. No cell was tested for whether bonds still join the silica to the hafnia.", "check_against_measurements": "At this dose the method failed its check. With La, Al and Y, mean shifts from the blank were 0.165 V off, where predicting no shift gives 0.166, though the three came out in the measured order. From the stack with no layer, which wasn't the check's zero, they were 0.05 V off. The measured values were interpolated or scaled from other doses, and the other elements and quantities are unchecked at this one. Measured with Mg alone, in other stacks: −0.2 V (Ritzenthaler et al., ICICDT 2015) and −0.5 V (Sato et al., VLSI Symposium 2008), both at unknown doses.", "limits": "There is no silicon channel, gate metal or fixed charge, and the layer was put at the interface by hand. The potentials have no explicit long-range electrostatics. PET-MAD's energies favour large dipoles more than r²SCAN's do, so it probably exaggerates differences between layers. The slab's free faces can set its gap. The melt's height is fixed by an assumed volume for each oxide, which the added thickness mostly repeats.", "note": "This is one small glass. Its step scatters from glass to glass by 0.6 to 1.2 V, depending on the layer, so only the mean of many is a prediction. A state's shares are as the DFT code divides it among the atoms, and another division would give other shares.", "zero_of_the_shifts": "The blank only adds HfO₂ to HfO₂, which should shift nothing, yet its vacuum step lies 0.21 ± 0.05 V from that of the stack with no layer, for an unknown cause. So the zero of these shifts is unsure by about that much, and those from the blank were mostly more negative than the measured ones.", "threshold_shift_of_all_cells_V": {"mean": -0.235, "standard_error": 0.078, "cells": 127, "mean_from_the_stack_with_no_layer": -0.021}, "r2SCAN": {"vacuum_step_hafnia_less_silica_eV": 0.181, "slab_gap_eV": 3.84, "highest_filled_state_shares": {"O": 0.95, "Si": 0.0, "Hf": 0.05, "Mg": 0.0}, "lowest_empty_state_shares": {"O": 0.64, "Si": 0.22, "Hf": 0.0, "Mg": 0.14}, "threshold_shift_V": -1.572, "largest_force_left_eV_per_angstrom": 0.054, "dopants": {"Mg": {"effective_coordination_number": 3.81, "oxygen_bond_angstrom": 2.038, "share_of_its_oxygens_on_Si": 0.43, "share_of_its_oxygens_on_Hf": 0.57}}, "Si_O_Si_bridges": 43, "oxygens_on_one_Si": 10, "O_O_bonds": 0}, "structure_from_the_learned_potentials": {"cell_angstrom": [10.5, 10.5, 28.0], "elements": "O O O O O O O O O O Si O O Si O Si O Si Si Si O O Si O Si Si O O O O O O O O O Si Si Si Si O O O O Si Si Si Si O O O O O O Si O Si Si Si O Si Si O O O Si O O O O O O O O O Hf O O Hf O O O O Hf Hf O Hf Hf O O O O O O O Hf Hf Hf O O O Hf O O O O Hf O O O O O Hf Hf O O O O Hf O O O Hf Hf O O Hf Hf O O O Hf O Hf O O Hf Hf O Hf O Hf O O O O Mg O O Mg Mg Mg O", "tags": "11111101011001100110110011000111111010000000110010101101010001010100000021221212222211112112111112211221111222121222221121212211222221111121221111111111", "positions_angstrom": [[7.365, 2.366, 16.533], [7.148, 7.705, 11.558], [8.729, 9.286, 10.608], [10.388, 0.614, 11.238], [0.786, 5.162, 10.321], [9.649, 3.217, 10.706], [4.453, 9.65, 7.144], [0.29, 2.51, 16.375], [8.537, 1.467, 6.696], [9.362, 5.811, 11.678], [7.284, 3.674, 15.555], [7.376, 3.233, 5.383], [0.946, 4.693, 7.385], [2.431, 4.97, 13.074], [6.015, 0.252, 11.068], [6.876, 3.673, 9.306], [5.668, 2.308, 6.908], [6.839, 0.662, 12.485], [2.094, 4.296, 10.212], [7.638, 4.477, 6.424], [7.587, 4.718, 10.293], [6.983, 2.114, 9.669], [7.037, 1.801, 6.168], [3.736, 7.984, 9.203], [9.643, 2.003, 11.832], [9.943, 10.174, 9.967], [4.227, 7.091, 6.797], [0.634, 2.072, 6.976], [2.06, 8.692, 7.278], [9.624, 7.975, 12.832], [7.491, 4.792, 16.781], [8.473, 3.625, 14.554], [5.839, 1.166, 13.605], [10.426, 2.5, 13.134], [6.331, 5.99, 13.192], [10.15, 5.696, 7.408], [10.248, 6.431, 12.956], [1.544, 3.213, 7.714], [5.978, 0.838, 9.555], [6.539, 0.26, 5.791], [0.088, 8.867, 9.11], [5.784, 6.479, 8.773], [7.687, 3.846, 7.922], [4.573, 2.698, 8.034], [5.755, 7.252, 12.364], [4.296, 6.524, 9.679], [0.469, 8.68, 7.528], [9.09, 5.178, 6.283], [3.214, 5.331, 9.495], [5.279, 3.87, 8.948], [5.013, 8.368, 13.226], [10.352, 9.984, 6.752], [7.924, 7.309, 17.047], [8.383, 8.718, 12.095], [9.738, 0.863, 8.883], [5.326, 5.47, 14.357], [5.798, 6.813, 7.166], [9.684, 4.816, 10.413], [4.536, 1.378, 8.99], [9.944, 0.983, 7.282], [3.575, 8.362, 7.614], [4.828, 6.65, 11.168], [6.461, 5.6, 6.337], [1.924, 4.05, 14.278], [6.073, 9.755, 7.007], [8.076, 1.654, 12.121], [9.519, 5.755, 8.902], [6.605, 8.215, 6.856], [3.15, 3.108, 7.373], [6.627, 10.364, 8.423], [1.504, 2.949, 9.302], [10.481, 7.232, 7.011], [4.338, 1.152, 20.8], [10.016, 5.753, 14.387], [0.836, 7.873, 22.189], [0.834, 9.126, 20.606], [0.729, 10.382, 16.948], [6.085, 5.288, 21.089], [5.017, 9.585, 16.666], [0.838, 6.401, 20.802], [6.084, 3.913, 22.559], [7.832, 9.128, 20.607], [9.586, 5.29, 21.089], [4.338, 2.621, 22.191], [2.821, 7.49, 15.435], [2.595, 6.114, 16.89], [0.696, 3.559, 18.275], [1.102, 7.404, 17.519], [7.835, 6.404, 20.799], [5.824, 3.969, 14.833], [2.344, 2.382, 18.23], [0.839, 3.875, 20.609], [0.716, 4.998, 16.765], [9.5, 5.09, 18.843], [4.077, 8.884, 14.962], [0.759, 9.192, 18.471], [4.467, 8.946, 18.559], [2.588, 1.473, 22.617], [2.585, 3.914, 22.568], [4.007, 7.157, 17.895], [7.68, 3.567, 18.534], [9.581, 1.475, 22.617], [2.588, 6.725, 22.617], [6.148, 5.038, 18.979], [6.037, 10.332, 18.974], [9.741, 6.448, 17.408], [4.222, 4.766, 16.942], [6.085, 9.165, 22.565], [7.836, 1.156, 20.791], [4.336, 6.403, 20.798], [2.684, 9.943, 18.847], [9.583, 0.039, 21.09], [4.069, 3.436, 18.383], [6.084, 6.722, 22.616], [9.586, 6.724, 22.615], [4.342, 9.128, 20.604], [4.333, 3.876, 20.608], [2.585, 0.039, 21.089], [6.212, 7.83, 18.791], [7.859, 10.36, 17.03], [0.835, 1.151, 20.806], [6.032, 6.34, 17.433], [4.337, 7.872, 22.189], [9.405, 2.552, 18.546], [2.586, 9.166, 22.558], [7.836, 2.623, 22.185], [6.099, 0.908, 17.254], [5.97, 2.453, 18.668], [7.836, 3.88, 20.603], [6.09, 1.472, 22.614], [7.835, 7.873, 22.19], [9.584, 3.916, 22.561], [6.088, 0.036, 21.089], [2.47, 4.916, 18.859], [3.89, 5.449, 13.611], [10.486, 3.668, 14.768], [7.926, 8.942, 18.463], [7.634, 9.796, 13.001], [0.836, 2.624, 22.194], [5.44, 6.61, 15.496], [2.587, 5.286, 21.094], [9.581, 9.166, 22.562], [9.573, 10.319, 19.009], [4.37, 1.871, 16.647], [3.199, 0.137, 14.908], [2.349, 0.968, 16.698], [2.669, 4.041, 11.708], [9.615, 7.854, 18.806], [7.616, 6.598, 9.978], [9.587, 1.002, 17.226], [4.374, 1.722, 14.647], [1.389, 6.208, 12.712]]}, "structure_after_r2SCAN": {"cell_angstrom": [10.5, 10.5, 28.0], "elements": "O O O O O O O O O O Si O O Si O Si O Si Si Si O O Si O Si Si O O O O O O O O O Si Si Si Si O O O O Si Si Si Si O O O O O O Si O Si Si Si O Si Si O O O Si O O O O O O O O O Hf O O Hf O O O O Hf Hf O Hf Hf O O O O O O O Hf Hf Hf O O O Hf O O O O Hf O O O O O Hf Hf O O O O Hf O O O Hf Hf O O Hf Hf O O O Hf O Hf O O Hf Hf O Hf O Hf O O O O Mg O O Mg Mg Mg O", "tags": "11111101011001100110110011000111111010000000110010101101010001010100000021221212222211112112111112211221111222121222221121212211222221111121221111111111", "positions_angstrom": [[6.781, 2.056, 16.315], [7.071, 7.767, 11.623], [8.727, 9.237, 10.637], [10.345, 0.6, 11.218], [0.739, 5.166, 10.311], [9.588, 3.211, 10.622], [4.453, 9.65, 7.144], [0.123, 2.012, 16.102], [8.537, 1.467, 6.696], [9.242, 5.87, 11.58], [6.976, 3.37, 15.391], [7.376, 3.233, 5.383], [0.946, 4.693, 7.385], [2.206, 4.932, 13.108], [6.018, 0.217, 11.041], [6.876, 3.673, 9.306], [5.668, 2.308, 6.908], [6.782, 0.678, 12.472], [2.027, 4.269, 10.258], [7.638, 4.477, 6.424], [7.562, 4.719, 10.286], [6.98, 2.111, 9.654], [7.037, 1.801, 6.168], [3.736, 7.984, 9.203], [9.595, 2.002, 11.75], [9.911, 10.15, 9.963], [4.227, 7.091, 6.797], [0.634, 2.072, 6.976], [2.06, 8.692, 7.278], [9.497, 7.938, 12.918], [7.216, 4.46, 16.633], [8.283, 3.229, 14.534], [5.686, 1.151, 13.511], [10.454, 2.529, 12.988], [6.236, 5.99, 13.189], [10.15, 5.696, 7.408], [10.043, 6.365, 12.974], [1.544, 3.213, 7.714], [5.978, 0.838, 9.555], [6.539, 0.26, 5.791], [0.088, 8.867, 9.11], [5.784, 6.479, 8.773], [7.687, 3.846, 7.922], [4.573, 2.698, 8.034], [5.678, 7.26, 12.371], [4.283, 6.505, 9.671], [0.469, 8.68, 7.528], [9.09, 5.178, 6.283], [3.194, 5.296, 9.586], [5.279, 3.87, 8.948], [4.822, 8.321, 13.18], [10.352, 9.984, 6.752], [7.304, 6.943, 16.842], [8.325, 8.743, 12.15], [9.738, 0.863, 8.883], [5.118, 5.352, 14.183], [5.798, 6.813, 7.166], [9.639, 4.819, 10.374], [4.536, 1.378, 8.99], [9.944, 0.983, 7.282], [3.575, 8.362, 7.614], [4.854, 6.632, 11.131], [6.461, 5.6, 6.337], [1.72, 4.245, 14.491], [6.073, 9.755, 7.007], [8.033, 1.663, 12.09], [9.519, 5.755, 8.902], [6.605, 8.215, 6.856], [3.15, 3.108, 7.373], [6.627, 10.364, 8.423], [1.504, 2.949, 9.302], [10.481, 7.232, 7.011], [3.761, 0.629, 20.572], [9.674, 5.57, 14.306], [0.259, 7.35, 21.962], [0.256, 8.604, 20.379], [0.201, 9.867, 16.706], [5.508, 4.766, 20.862], [4.44, 9.229, 16.477], [0.261, 5.879, 20.574], [5.507, 3.391, 22.332], [7.255, 8.606, 20.379], [9.008, 4.768, 20.862], [3.761, 2.099, 21.964], [2.286, 7.084, 15.148], [2.016, 5.659, 16.528], [0.271, 3.077, 18.144], [0.492, 6.895, 17.215], [7.258, 5.882, 20.572], [5.634, 3.875, 14.609], [1.904, 1.906, 18.075], [0.262, 3.353, 20.382], [0.098, 4.495, 16.623], [8.92, 4.61, 18.688], [3.595, 8.474, 14.8], [0.195, 8.66, 18.225], [3.87, 8.511, 18.342], [2.01, 0.951, 22.39], [2.008, 3.392, 22.34], [3.388, 6.757, 17.6], [7.214, 3.119, 18.318], [9.004, 0.952, 22.389], [2.011, 6.203, 22.39], [5.574, 4.525, 18.73], [5.473, 9.864, 18.744], [9.082, 5.96, 17.202], [3.758, 4.405, 16.721], [5.508, 8.643, 22.337], [7.259, 0.634, 20.564], [3.759, 5.881, 20.57], [2.082, 9.424, 18.67], [9.006, -0.484, 20.863], [3.612, 3.017, 18.14], [5.507, 6.2, 22.389], [9.009, 6.202, 22.388], [3.765, 8.605, 20.377], [3.756, 3.354, 20.381], [2.008, -0.483, 20.862], [5.595, 7.368, 18.62], [7.302, 9.982, 16.812], [0.258, 0.629, 20.579], [5.416, 5.925, 17.283], [3.76, 7.35, 21.962], [8.933, 2.09, 18.197], [2.009, 8.643, 22.331], [7.259, 2.1, 21.958], [5.566, 0.518, 17.054], [5.472, 1.984, 18.486], [7.259, 3.358, 20.376], [5.513, 0.949, 22.387], [7.258, 7.351, 21.963], [9.007, 3.394, 22.333], [5.511, -0.486, 20.861], [1.927, 4.437, 18.608], [3.751, 5.341, 13.332], [10.25, 3.446, 14.753], [7.333, 8.504, 18.234], [7.609, 9.854, 13.034], [0.259, 2.102, 21.966], [4.959, 6.444, 15.351], [2.01, 4.764, 20.867], [9.004, 8.644, 22.334], [9.018, 9.823, 18.763], [3.893, 1.528, 16.369], [2.756, -0.266, 14.604], [1.689, 0.641, 16.359], [2.39, 3.907, 11.794], [9.018, 7.37, 18.575], [7.632, 6.611, 10.126], [9.094, 0.484, 17.005], [4.0, 1.241, 14.406], [1.162, 6.139, 12.71]]}, "run_times": ["melt and quench of 2 cells with the learned potential PET-MAD, 64 runs (152 atoms): 2,771 to 5,399 s each on 4 vCPUs (AMD EPYC, Intel Xeon).", "r²SCAN relaxation, 128 runs (152 atoms): 72 to 537 s each on 16 vCPUs (AMD EPYC, Intel Xeon).", "HSE06 single point, 4 runs (152 atoms): 340 to 747 s each on 16 vCPUs (AMD EPYC, Intel Xeon)."]}